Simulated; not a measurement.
{"formula": "YMnIr", "space_group": "Imma", "property": "orbital make-up of the electronic states", "method": {"name": "r²SCAN, with Löwdin's projections of the states", "program": "our DFT code", "known_error": "In our tests on 61 crystals, our DFT code and VASP agreed within 0.05 eV on a centre and 1 point on a share nine times in ten, but another choice of orbitals often changes a share by 10 to 60% of itself, and typically moves a centre by 0.1 eV, or by 0.3 for an early metal's d and 0.7 for a metal's p."}, "notes": ["Our DFT code projects the states on free atoms' orbitals, made orthogonal by Löwdin's method, and our own script averages over energy, so counts and shares are approximate.", "A shell's centre is the mean energy of the middle 80% of its filled states, over all its element's atoms, and its marks are the means around their 10% and 90% points. Its count includes its share of the bonds, so a formally empty shell has one too.", "Energies are from the Fermi level, and states are counted down to −12 eV, or −17 for Y 4d. A shell may have gaps between its marks, so its centre is a mean and needn't be a level. Weight in a distant band can pull a mark far out, and the centre too.", "Densities of states are of both spins, and are converged to about 5%, except beside narrow peaks and in dips. Those at the Fermi level are averaged over about 0.1 eV, so beside a steep edge they take in its tail.", "The rest of the states lies in shells that aren't named, such as most elements' outer s, or in no orbital, as between the atoms. Most metals' empty p shells aren't projected on, so their neighbours' counts and shares take in part of that weight.", "The d shell of Y is wide enough to take in part of the neighbours' states, so its weight in the filled states and at the Fermi level can be too high.", "These states are calculated without spin–orbit coupling, which would split Ir 5d.", "The remaining notes are on the crystal's structure and ground state.", "r²SCAN can give a metal moments that are too large, or that the real one lacks, and can choose the wrong order.", "r²SCAN's large moments on Mn made several metals' volumes over 5% too large in our tests."], "values": {"filled_shells": {"Y 4d": {"electrons_per_atom": 2.2, "centre_eV": -2.48, "lower_mark_eV": -4.8, "upper_mark_eV": -0.4}, "Mn 3d": {"electrons_per_atom": 5.5, "centre_eV": -3.17, "lower_mark_eV": -4.5, "upper_mark_eV": -1.1}, "Ir 5d": {"electrons_per_atom": 8.1, "centre_eV": -2.85, "lower_mark_eV": -4.5, "upper_mark_eV": -1.2}}, "states_at_the_fermi_level_per_eV_per_atom": 0.63, "mean_states_per_eV_per_atom_in_ranges_from_the_fermi_level": {"−1.5 to 0 eV": 0.75, "−0.3 to 0 eV": 0.57, "0 to 0.3 eV": 0.81, "0 to 1.5 eV": 0.79}, "shares_at_the_fermi_level_percent": {"Y 4d": 34, "Mn 3d": 30, "Ir 5d": 15, "the rest": 20}, "states_at_the_fermi_level_per_eV_per_atom_of_its_element": {"Y 4d": 0.65, "Mn 3d": 0.56, "Ir 5d": 0.29}}, "structure": {"cell": {"a": 5.133, "b": 5.625, "c": 7.461}, "sites": [["Y", "4e", 0, 0.25, 0.6268], ["Mn", "4c", 0.25, 0.25, 0.25], ["Ir", "4a", 0, 0, 0]], "relaxed_in": "r²SCAN", "starting_structure": "a calculated one, made by putting other elements into a structure from the Materials Project or the Crystallography Open Database and relaxing it with the learned potential PET-OMat"}, "ground_state": {"method": "r²SCAN", "program": "our DFT code", "energy_above_hull_meV_per_atom": 0, "magnetic_order": "antiferromagnetic"}, "notes_on_the_results": {"notes": ["Within 1.5 eV of the Fermi level the density of states, per eV and atom and averaged over about 0.1 eV, is highest (1.07) at −0.85 eV. Within 1.5 eV of the Fermi level it is lowest (0.47) at −0.40 eV."]}, "run_times": {"this_property": ["Our DFT code, r²SCAN single point with density of states (6 atoms, 9×9×9 k-mesh, 16×16×16 k-mesh for the density of states, spin-polarised): 82 s on 16 vCPUs (AMD EPYC)."]}}